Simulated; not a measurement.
{"formula": "VAuGa", "space_group": "P4/nmm", "property": "orbital make-up of the electronic states", "method": {"name": "r²SCAN, with Löwdin's projections of the states", "program": "our DFT code", "known_error": "In our tests on 61 crystals, our DFT code and VASP agreed within 0.05 eV on a centre and 1 point on a share nine times in ten, but another choice of orbitals often changes a share by 10 to 60% of itself, and typically moves a centre by 0.1 eV, or by 0.3 for an early metal's d and 0.7 for a metal's p."}, "notes": ["Our DFT code projects the states on free atoms' orbitals, made orthogonal by Löwdin's method, and our own script averages over energy, so counts and shares are approximate.", "A shell's centre is the mean energy of the middle 80% of its filled states, over all its element's atoms, and its marks are the means around their 10% and 90% points. Its count includes its share of the bonds, so a formally empty shell has one too.", "Energies are from the Fermi level, and states are counted down to −12 eV, or −17 for V 3d, Ga 4s and Ga 4p. A shell may have gaps between its marks, so its centre is a mean and needn't be a level. Weight in a distant band can pull a mark far out, and the centre too.", "Densities of states are of both spins, and are converged to about 5%, except beside narrow peaks and in dips. Those at the Fermi level are averaged over about 0.1 eV, so beside a steep edge they take in its tail.", "The rest of the states lies in shells that aren't named, such as most elements' outer s, or in no orbital, as between the atoms. Most metals' empty p shells aren't projected on, so their neighbours' counts and shares take in part of that weight.", "These states are calculated without spin–orbit coupling, which would split Au 5d."], "caution": "The crystal's structure or ground state is in some doubt; see the notes after the results.", "structure": {"origin_choice": 2, "cell": {"a": 3.209, "c": 9.017}, "sites": [["V", "2c", 0.25, 0.25, 0.0664], ["Au", "2c", 0.25, 0.25, 0.3876], ["Ga", "2c", 0.25, 0.25, 0.7721]], "relaxed_in": "r²SCAN", "starting_structure": "a calculated one from the Alexandria database"}, "values": {"filled_shells": {"V 3d": {"electrons_per_atom": 4.0, "centre_eV": -1.4, "lower_mark_eV": -3.7, "upper_mark_eV": -0.3}, "Au 5d": {"electrons_per_atom": 9.6, "centre_eV": -4.9, "lower_mark_eV": -6.5, "upper_mark_eV": -3.2}, "Ga 4s": {"electrons_per_atom": 1.2, "centre_eV": -7.19, "lower_mark_eV": -9.7, "upper_mark_eV": -2.6}, "Ga 4p": {"electrons_per_atom": 2.5, "centre_eV": -3.78, "lower_mark_eV": -7.8, "upper_mark_eV": -0.7}}, "states_at_the_fermi_level_per_eV_per_atom": 0.58, "mean_states_per_eV_per_atom_in_ranges_from_the_fermi_level": {"−1.5 to 0 eV": 0.8, "−0.3 to 0 eV": 0.6, "0 to 0.3 eV": 0.35, "0 to 1.5 eV": 0.36}, "shares_at_the_fermi_level_percent": {"V 3d": 69, "Ga 4p": 13, "Au 5d": 5, "Ga 4s": 2, "the rest": 11}, "states_at_the_fermi_level_per_eV_per_atom_of_its_element": {"V 3d": 1.19, "Au 5d": 0.087, "Ga 4s": 0.034, "Ga 4p": 0.23}}, "ground_state": {"method": "r²SCAN", "program": "our DFT code", "energy_above_hull_meV_per_atom": 40, "magnetic_order": "antiferromagnetic"}, "notes_on_the_results": {"notes": ["Within 1.5 eV of the Fermi level the density of states, per eV and atom and averaged over about 0.1 eV, is highest (1.05) at −0.80 eV. It stays above half of that from −1.48 to +0.03 eV. Within 1.5 eV of the Fermi level it is lowest (0.13) at +1.10 eV.", "The remaining notes are on the crystal's structure and ground state.", "Only some starts reach its moments, and DFT often gives such a metal moments that the real one lacks, so this one's may not be real.", "Against the structure on which the magnetic orders were first compared, the lowest one's relaxation strains the crystal by up to 1.2%."]}, "run_times": {"this_property": ["Our DFT code, r²SCAN single point with density of states (6 atoms, 484 k-points, 3,200-point k-mesh for the density of states, spin-polarised): 40 s on 16 vCPUs (AMD EPYC)."]}}